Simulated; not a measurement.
{"formula": "Y3Mg3PdCuAu", "space_group": "P-6", "property": "plasma frequency and Fermi velocity", "method": {"name": "r²SCAN", "program": "The DFT code and BoltzTraP2 26.3.1", "known_error": "In our tests on 28 metals, its plasma frequencies missed the measured ones by 13% in the median and were mostly too high, most of all in the magnets Fe and FeSn, at 1.7 and 2.6 times the measured."}, "notes": ["BoltzTraP2 interpolated the bands from 312 irreducible k-points. The sums over the Fermi surface are at 300 K, without spin–orbit coupling. The plasma frequency is Drude's, unscreened. All electrons are taken to have one mean free path λ, which isn't calculated. Correlations that make electrons heavier are left out."], "structure": {"cell": {"a": 7.593, "c": 3.941}, "sites": [["Y", "3j", 0.3266, 0.0771, 0], ["Mg", "3k", 0.0921, 0.665, 0.5], ["Pd", "1b", 0, 0, 0.5], ["Cu", "1c", "1/3", "2/3", 0], ["Au", "1f", "2/3", "1/3", 0.5]], "relaxed_in": "r²SCAN", "starting_structure": "a calculated one from the Open Quantum Materials Database"}, "values": {"plasma_frequency_eV": 3.93, "rms_fermi_velocity_1e5_m_per_s": 4.08, "resistivity_times_mean_free_path_1e-16_ohm_m2": 14.1, "lowest_plasma_frequency_eV": 3.31, "highest_plasma_frequency_eV": 4.94, "resistivity_times_mean_free_path_along_best_axis_1e-16_ohm_m2": 8.9, "resistivity_times_mean_free_path_along_worst_axis_1e-16_ohm_m2": 20.0}, "ground_state": {"method": "r²SCAN", "program": "dft", "energy_above_hull_meV_per_atom": 1, "magnetic_order": "none"}, "notes_on_the_results": {"notes": ["The plasma frequency is 3.31 eV in the ab plane and 4.94 along c, with a root mean square of 3.93. On their own k-mesh, these sums have 0.78 states per eV and atom at the Fermi level.", "The resistivity times λ is 20.0 × 10⁻¹⁶ Ω m² in the ab plane and 8.90 along c, with a harmonic mean of 14.1."]}, "run_times": {"this_property": ["r²SCAN single point with band energies (9 atoms, 270 k-points, bands at 56 k-points): 26 s on 4 vCPUs (AMD EPYC).", "r²SCAN single point with band energies, 4 runs (9 atoms, 270 k-points): from 13 s (bands at 126 k-points) to 28 s (bands at 320 k-points) on 16 vCPUs (AMD EPYC), summing to 84 s.", "BoltzTraP2, band interpolation and Boltzmann transport, 3 runs (9 atoms, 6 bands): from 6 s (56 irreducible k-points) to 7 s (312 irreducible k-points) on 4 vCPUs (AMD EPYC), summing to 20 s.", "Together these used 25 vCPU-minutes."]}}